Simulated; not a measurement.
{"formula": "La3Ag4Al4", "space_group": "Immm", "property": "relaxed structure and formation energy", "method": {"name": "r²SCAN", "program": "dft", "known_error": "On alloys and other crystals with few anions or none in our tests, it missed measured formation enthalpies by 0.05 eV per atom and volumes by 1.5% on average. Its competing phases and elements may have used any of our builds. Put on one zero, their energies agreed within 0.13 meV per atom in nine of ten, but about one magnetic run in fifty ended in another state."}, "notes": ["A learned potential took the relaxation's first steps, and DFT finished it. No distortion of lower symmetry was looked for, except any that an order of spins or orbitals brings, so the crystal may be unstable against one.", "The hull is built from a list of measured and predicted phases of these elements, in the same method. Most of those were relaxed by a learned potential and then loosely by DFT, which in a few left the potential's cell as it was.", "In our tests the cohesive energies of 22 transition metals missed by 0.4 eV per atom on average, and a compound carries its elements' errors in proportion.", "The states at the Fermi level are averaged over about 0.1 eV.", "A label such as La1 counts that element's sites, in the structure's order.", "The formation energy is relative to double hcp La, fcc Ag and fcc Al.", "Our list of phases has no other structure of this formula, so none was compared."], "values": {"formation_energy_eV_per_atom": -0.368, "energy_above_hull_meV_per_atom": 55, "cohesive_energy_eV_per_atom": 3.79, "band_gap_eV": 0.0, "states_at_fermi_level_per_eV_per_atom": 0.75, "unenhanced_sommerfeld_coefficient_mJ_per_K2_per_mol_of_atoms": 1.77, "density_g_per_cm3": 6.11, "volume_Å3_per_atom": 23.63, "magnetic_order": "none", "dimensions_of_bonding": 3, "is_polar": false, "nearest_neighbours_Å": {"Ag–Al": 2.6, "La–Al": 3.35, "La–Ag": 3.36}, "neighbours": {"La1": "4 Ag at 3.36 Å and 8 Al at 3.39 Å", "La2": "6 Al (4 at 3.35 and 2 at 3.42 Å) and 8 Ag (2 at 3.36, 4 at 3.42 and 2 at 3.60 Å)", "Ag1": "4 Al (2 at 2.60 and 2 at 2.70 Å), 4 Ag at 3.12 Å and 4 La (2 at 3.36 and 2 at 3.60 Å) [distorted cuboctahedron]", "Ag2": "3 Al (1 at 2.63 and 2 at 2.64 Å) and 6 La (2 at 3.36 and 4 at 3.42 Å)", "Al1": "2 Ag at 2.64 Å, 1 Al at 2.67 Å and 6 La (4 at 3.39 and 2 at 3.42 Å)", "Al2": "5 Ag (2 at 2.60, 1 at 2.63 and 2 at 2.70 Å) and 4 La at 3.35 Å"}, "lowest_mixture_of_other_formulas": [{"formula": "LaAgAl", "space_group": "Imm2", "share_of_atoms": 0.636, "formation_energy_eV_per_atom": -0.439, "structure_is_by_analogy": true}, {"formula": "La2Ag5Al5", "space_group": "Pmmm", "share_of_atoms": 0.364, "formation_energy_eV_per_atom": -0.394, "structure_is_from": "Alexandria"}], "energy_above_that_mixture_meV_per_atom": 55}, "structure": {"cell": {"a": 4.182, "b": 4.61, "c": 26.96}, "sites": [["La", "2a", 0, 0, 0], ["La", "4j", 0.5, 0, 0.3503], ["Ag", "4i", 0, 0, 0.2525], ["Ag", "4j", 0.5, 0, 0.0975], ["Al", "4i", 0, 0, 0.4505], ["Al", "4j", 0.5, 0, 0.1952]], "relaxed_in": "r²SCAN", "before_relaxation": {"source": "a calculated one from the Alexandria database", "space_group": "Immm", "cell": {"a": 4.189, "b": 4.609, "c": 27.111}, "sites": [["La", "2a", 0, 0, 0], ["La", "4j", 0.5, 0, 0.3512], ["Ag", "4i", 0, 0, 0.2527], ["Ag", "4j", 0.5, 0, 0.0972], ["Al", "4i", 0, 0, 0.4511], ["Al", "4j", 0.5, 0, 0.1944]]}}, "notes_on_the_results": {"notes": ["No lower state came from starting with parallel or opposed spins. The first, coarse run had moments, which died in the relaxation."]}, "run_times": {"relaxation_and_ground_state": ["The learned potential PET-MAD, first guess at the structure, which DFT may not use (11 atoms): 20 s on 4 vCPUs (AMD EPYC).", "r²SCAN single point, 9 runs (11 atoms): from 10 s (120 k-points, light settings) to 32 s (120 k-points, spin-polarised, light settings) on 4 vCPUs (AMD EPYC), summing to 3.0 min.", "r²SCAN single point, 5 runs: from 11 s (11 atoms, 432 k-points) to 55 s (22 atoms, 120 k-points, spin-polarised, light settings) on 16 vCPUs (AMD EPYC), summing to 3.1 min.", "r²SCAN relaxation, 2 runs (11 atoms, 144 k-points, spin-polarised, 5 steps): 25 to 30 s each on 16 vCPUs (AMD EPYC).", "r²SCAN single point with band energies (11 atoms, 200 k-points, bands at 171 k-points): 18 s on 16 vCPUs (AMD EPYC).", "Together these used 83 vCPU-minutes."]}}